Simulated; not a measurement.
{"formula": "Ca8Al2Bi", "space_group": "Immm", "property": "magnetic ground state among collinear orders", "method": {"name": "r²SCAN", "program": "dft", "known_error": "On metals with no moment on V to Ni or in an f shell in our tests, it told rightly whether a magnet has a net moment or is an antiferromagnet in 4 of 7, gave moments to 7 of 18 that have no magnetic order, and made weak magnets' moments several times too large. Its competing phases and elements may have used any of our builds. Put on one zero, their energies agreed within 0.13 meV per atom in nine of ten, but about one magnetic run in fifty ended in another state."}, "notes": ["The moments are spins alone, and a site's is that within a sphere whose radius is about 0.4 of its atom's shortest bond.", "A label such as Ca1 counts that element's sites, in the structure's order.", "The values with spin–orbit coupling rest on a further run, with no atom moved and the spins started along c. All the others leave it out.", "The polarisation is averaged over about 0.1 eV."], "caution": "Some of these results are doubtful; see the notes after them.", "structure": {"cell": {"a": 5.261, "b": 8.494, "c": 15.812}, "sites": [["Ca", "4g", 0, 0.3116, 0], ["Ca", "4i", 0, 0, 0.1545], ["Ca", "8l", 0, 0.2176, 0.3398], ["Al", "4j", 0.5, 0, 0.3112], ["Bi", "2b", 0, 0.5, 0.5]], "relaxed_in": "r²SCAN", "starting_structure": "a calculated one from the Alexandria database"}, "values": {"magnetic_order": "ferromagnetic", "kind_of_order_is_decided_in_this_method": false, "net_moment_μB_per_formula_unit": 1.63, "magnetisation_T": 0.054, "site_moments_μB": {"Ca1": 0.11, "Ca2": 0.13, "Ca3": 0.05}, "spin_polarisation_at_fermi_level_percent": 1, "with_spin_orbit": {"net_spin_moment_μB_per_formula_unit": 1.28}, "without_it_on_the_same_k_points": {"net_spin_moment_μB_per_formula_unit": 1.29}, "list_of_orders": [{"order": "parallel spins", "energy_meV_per_magnetic_atom": 0}, {"order": "no moments", "energy_meV_per_magnetic_atom": 11.3}]}, "ground_state": {"method": "r²SCAN", "program": "dft", "energy_above_hull_meV_per_atom": 112}, "notes_on_the_results": {"notes": ["By their coarse meshes of k-points, the list's energies can be several meV off.", "The magnetic order is undecided, since the lowest states are too close to rank with confidence. One of them has a net moment of 0.6 μB per formula unit, and the values are for another. DFT often gives a metal weak moments that the real one lacks, so this one's may not be real.", "No state is clearly lower than this one, of those found from seven collinear starts. The list's distances and energies, per magnetic atom, are from rougher runs with fewer k-points, on the structure relaxed from parallel spins. With the two compared states relaxed and with the full k-points, the best other state lies 5.1 meV per magnetic atom higher. Most of the moment lies outside the spheres of the atoms that count as magnetic, so these energies aren't couplings between those atoms' spins. One rougher run, whose opposed spins are slight within the atomic spheres, ended 2.1 meV per magnetic atom above parallel spins, and isn't counted among the other states. So parallel spins may lead by less or not at all. The atoms that count as magnetic here are half of the Ca."]}}